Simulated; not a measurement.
{"formula": "BeSiAs2", "space_group": "I-42d", "property": "point defect", "of": {"defect": "Li on Be's site"}, "method": {"name": "r²SCAN supercell at one k-point, searched from several starting structures in PBEsol, corrected for its size, and set against HSE06's band edges", "program": "VASP 6.6.1, with our DFT code for the band edges and the permittivity, and pydefect 0.10.1 for the correction", "known_error": "Twenty-four acceptors' levels were 0.26 eV from measured ones on average, and mostly too deep; formation energies were 0.5 eV off for Schottky and Frenkel pairs, nearly all in halides, and a like calculation of neutral oxygen vacancies was 0.8 eV off."}, "notes": ["Charges from +1 to −1 were calculated, in a supercell of 48 atoms whose images lie 10.0 Å apart. There, at one mean-value k-point, away from Γ, VASP relaxed six defect structures with PBEsol, and then, with r²SCAN, the best at each charge that the defect held. A relaxation stops, often at its first step in the second functional, once it is predicted to gain under 4 meV more in the first or 8 meV in the second, and that gain is counted. One that runs out of steps may have up to 50 meV left. The size correction (after Kumagai and Oba) uses a static permittivity of 10.5 to 10.8 by axis.", "Only the nearest neighbours are listed, so longer bonds may be left out.", "The remaining notes are on the crystal's structure and ground state.", "The gap in r²SCAN is typically 20 to 30% too narrow, by our tests."], "values": {"host_band_gap_eV": 1.66, "stable_charges": [0, -1], "transition_levels": [{"charges": "0/-1", "above_valence_band_eV": 0.06, "below_conduction_band_eV": 1.6, "kind": "shallow acceptor"}], "formation_energy_with_fermi_level_at_valence_band_top_eV": {"0": 1.39, "-1": 1.45}, "formation_energy_with_fermi_level_in_mid_gap_eV": 0.62, "growth_for_these_energies": {"favours_the_defect": "most", "chemical_potentials_from_elements_at_0_K_eV": {"Li": -1.17, "Be": -0.82}, "in_equilibrium_with": ["solid SiAs (structure by analogy)", "solid Li₃Si₃As₇ (structure by analogy)", "solid Li₂SiAs₂ from our own calculations"]}}, "structure": {"cell": {"a": 5.334, "c": 10.646}, "sites": [["Be", "4a", 0, 0, 0], ["Si", "4b", 0, 0, 0.5], ["As", "8d", 0.2331, 0.25, 0.125]], "relaxed_in": "r²SCAN", "starting_structure": "a calculated one from the Materials Project"}, "ground_state": {"method": "r²SCAN", "program": "our DFT code", "energy_above_hull_meV_per_atom": 0, "magnetic_order": "none"}, "notes_on_the_results": {"notes": ["Aligned by the mean electrostatic potential, HSE06's valence-band top lies 0.24 eV below r²SCAN's, and its conduction-band bottom 0.10 eV above r²SCAN's, whose gap is 1.32 eV with the supercell's settings. Unless it is said below, a deep level stays put while those edges move, so its depth changes by that edge's shift.", "The level (0/−1) is shallow: no deeper state of its hole was found by a search that began in PBEsol, and a hydrogen-like model with a calculated band mass of 0.47 free-electron masses binds it by roughly 0.057 eV.", "At a charge of −1, it has 4 As at 2.37 Å, where Be had 4 As at 2.26 Å.", "With the Fermi level less than 0.21 eV below the conduction-band bottom its energy is below zero, so it would form until it had pushed the Fermi level back."]}, "run_times": {"this_property": ["Our DFT code, r²SCAN single point (8 atoms, 75 k-points): 7 s on 4 vCPUs (AMD EPYC).", "Our DFT code, HSE06 single point with band energies (8 atoms, 5×5×5 k-mesh, bands at 2 k-points): 38 s on 16 vCPUs (AMD EPYC).", "Our DFT code, r²SCAN single point with band energies (8 atoms, 147 k-points, bands at 4 k-points): 8 s on 4 vCPUs (AMD EPYC).", "Our DFT code, r²SCAN DFPT Γ-point phonons, permittivity and Born charges with their ground state (8 atoms, 147 k-points, further k-points of its own for the field's response): 25 s on 16 vCPUs (AMD EPYC).", "pydefect, finite-size charge corrections, 5 runs: 2 to 3 s each on 4 vCPUs, summing to 13 s.", "Its runs, timed or not, include those on the perfect crystal, and any on an element, but not those behind its hull of competing phases."]}}